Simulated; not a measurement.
{"formula": "HfMoCo4", "space_group": "F-43m", "property": "magnetic ground state among collinear orders", "method": {"name": "r²SCAN", "program": "dft", "known_error": "On metals of V to Ni other than oxides and halides in our tests, it told rightly whether a magnet has a net moment or is an antiferromagnet in 82 of 96, made strong magnets' net moments 14% too large on average, and gave moments to 13 of 22 that have no magnetic order. Its competing phases and elements may have used any of our builds. Put on one zero, their energies agreed within 0.13 meV per atom in nine of ten, but about one magnetic run in fifty ended in another state."}, "notes": ["The moments are spins alone, and a site's is that within a sphere whose radius is about 0.4 of its atom's shortest bond.", "The values with spin–orbit coupling rest on a further run, with no atom moved and the spins started along c. All the others leave it out.", "Moments that are too large can reverse the polarisation's sign, as they do in iron.", "r²SCAN puts the magnetic metals Cr, Fe and Co too low in energy beside many of their compounds, so one that has been made can seem unstable, most of all where that element is among its competing phases.", "In our tests r²SCAN made most magnetic metals' net moments too large, a few by over half. A weak moment can be several times too large, and even a large one may not be real."], "caution": "Some of these results are doubtful; see the notes after them.", "structure": {"cell": {"a": 6.8}, "sites": [["Hf", "4a", 0, 0, 0], ["Mo", "4c", 0.25, 0.25, 0.25], ["Co", "16e", 0.6247, 0.6247, 0.6247]], "relaxed_in": "r²SCAN", "starting_structure": "a calculated one from the Alexandria database"}, "values": {"magnetic_order": "ferromagnetic", "kind_of_order_is_decided_in_this_method": true, "net_moment_μB_per_formula_unit": 7.48, "magnetisation_T": 1.11, "site_moments_μB": {"Hf": -0.14, "Mo": 1.05, "Co": 1.76}, "spin_polarisation_at_fermi_level_percent": -39, "with_spin_orbit": {"sizes_of_spin_moments_μB": {"Mo": 1.05, "Co": 1.76}, "net_spin_moment_μB_per_formula_unit": 7.46}, "without_it_on_the_same_k_points": {"sizes_of_spin_moments_μB": {"Mo": 1.05, "Co": 1.76}, "net_spin_moment_μB_per_formula_unit": 7.47}, "list_of_orders": [{"order": "parallel spins", "energy_meV_per_magnetic_atom": 0}, {"order": "spins opposed in 1/4 of the Co–Co pairs at 2.40 Å and half of the Co–Mo pairs at 2.82 Å (0.2 μB on Mo)", "energy_meV_per_magnetic_atom": 97}, {"order": "spins opposed in 1/3 of the Co–Co pairs at 2.40 Å and 1/3 of the Co–Mo pairs at 2.82 Å", "energy_meV_per_magnetic_atom": 102}]}, "ground_state": {"method": "r²SCAN", "program": "dft", "energy_above_hull_meV_per_atom": 93}, "notes_on_the_results": {"notes": ["By their coarse meshes of k-points, the list's energies can be several meV off.", "The polarisation is averaged over about 0.1 eV, and is negative since it favours the minority spin.", "This is the lowest state found from 11 collinear starts. The list's distances and energies, per Mo or Co atom, are from rougher runs with fewer k-points, on the structure relaxed from parallel spins. With the two compared states relaxed and with the full k-points, the best other state lies 83 meV per Mo or Co atom higher. The list leaves out further states, from +114 up."]}}